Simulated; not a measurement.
{"material": "Ni₂Si on InGaP₂(110)", "family": "semiconductors under one contact", "design": {"semiconductor": "InGaP2", "face": "(110)", "contact": "Ni2Si"}, "name": "Ni₂Si on InGaP₂(110)", "semiconductor": "InGaP2", "semiconductor_face": "(110)", "contact": "Ni2Si", "contact_structure": "Co₂Si type", "contact_space_group": "Pnma", "spin": "none, so any magnetic order is left out", "terminating_element": null, "segregated_element": null, "method": "Periodic cells of alternating semiconductor and contact, each with two interfaces and its own orientation of the contact, which takes the strain. The learned potential PET-MAD chose each cell's endings and arrangement. Our DFT code then relaxed all but the semiconductor's middle in r²SCAN (PAW, 480 eV). A barrier joins r²SCAN's Fermi level to the bulk's HSE06 band edges through the electrostatic potential in that middle, with spin–orbit coupling in the valence edge. It and the interface energy are means of the cell's two interfaces. The interface energy is against the bulk semiconductor and the strained contact, whose strain energy is the learned potential's, at the chemical potentials given, which are in the middle of any range that is left free, and against the pure element for any added atoms. That with no reservoir has each cell at the potentials that favour it least, of those that the two crystals allow with the difference between the two mixed elements held as given. A relaxation has settled once its forces are under 0.12 eV/Å and the next step promises under 0.03 eV, or once they are under 0.35 eV/Å and two steps have gained under 0.03 eV.", "check_against_measurements": {"summary": "The calculated electron barriers were compared with 84 published values, for cleanly laid metals and a few silicides on 16 semiconductors, and their difference between two semiconductors under one contact was 0.42 eV off (root mean square), or 0.38 eV without two partly finished cases. Diamond, SiC, GaN and ZnO were then set aside, as their barriers had been 0.6 to 1.2 eV off in separate checks of changing the contact, and on the other eleven it was 0.30 eV off, against 0.58 eV for predicting none, with barriers that were 0.16 eV too low on average, and nearly 0.4 eV on ZnS, ZnTe and CdTe. The difference between two contacts on one III–V crystal was worse than predicting none, and so was that between two nitrides or other such compounds on Si or Ge. On Ge, counting a later comparison, six of the seven contacts that were calculated under 0.35 eV measure 0.49 to 0.60. The ordered alloys, InAs, GaSb, AlSb, AlP, BP, BAs, BeTe, CdSe, the polar faces of CdS, compound contacts on any of these but Si and Ge, hole barriers, interface energies and the effect of changing the face are unchecked.", "properties": {"electron barrier": {"bar": "missed, with an error in a change of 0.42 eV, against a bar of 0.40 and 1.50 for predicting no change, once two partly finished cases are counted", "least_change_taken_as_resolved": "0.45 eV"}}, "failed": {"a barrier's change between two contacts on one III–V crystal": "an error in a change of 0.22 eV, against a bar of 0.40 and 0.17 for predicting no change", "a barrier's change between two nitrides or other such compounds on Si or Ge": "an error in a change of 0.36 eV, against a bar of 0.40 and 0.26 for predicting no change"}}, "notes": ["every interface is clean and at 0 K; the search lets the outer 3 to 4 Å of each crystal mix, which for a reactive metal can take up most or all of the contact, as that may be only 11 Å thick", "the search is short and can miss the lowest arrangement, and the barriers have no image lowering or band bending", "the k-mesh is shifted to leave out the zone's centre, so states at a band's very edge aren't sampled; a negative barrier means that the Fermi level lies in the band, and its size is rough", "VASP supplied the band edges' small steps from the k-mesh to the true extrema, and the spin–orbit shift", "the two mixed elements' chemical potentials differ as the energies of formation of InP and GaP do, or as nearly as the contact allows", "InGaP₂ is an ordered crystal, which stands for the alloy with equal parts"], "electron_barrier_eV": 0.95, "hole_barrier_eV": 0.79, "hse06_band_gap_eV": 1.73, "interface_energy_J_per_m2": 1.23, "interface_energy_with_no_reservoir_J_per_m2": 1.53, "values_are": "means over the cells", "cells_without_a_result": 0, "barrier_standard_error_eV": 0.1, "barrier_standard_error_is": "from the 0.14 eV by which such a contact's cells usually scatter", "chemical_potentials_against_the_elements_eV": {"In": -0.35, "Ga": -0.64, "P": -0.35, "Ni": -0.4, "Si": -0.79}, "cells": [{"contact_face": "(010)", "contact_strains_percent": [0.1, -0.8], "area_angstrom2": 68.6, "formula": "Ga18In19Ni54P39Si26", "electron_barrier_eV": 0.98, "hole_barrier_eV": 0.75, "interface_energy_J_per_m2": 1.2, "rough_electron_barriers_at_the_semiconductors_upper_and_lower_faces_from_the_field_in_its_middle_eV": [1.05, 0.91], "k_mesh": [4, 4, 1], "largest_force_eV_per_angstrom": 0.053, "relaxation_settled": true, "thickest_mixed_layer_angstrom": 0.4, "contact_atoms": 80, "contact_atoms_over_3.6_angstrom_from_the_semiconductors": 42, "structure_from_the_learned_potential": {"lattice_angstrom": [[4.002, 5.714, 0.0], [-8.004, 5.714, 0.0], [1.668, 1.603, 37.966]], "species": ["Ni", "Ni", "Ni", "Ni", "Ni", "Si", "Si", "Si", "Ni", "Si", "Ni", "Ni", "Ni", "Si", "Si", "Ni", "Ni", "Ni", "Ni", "Ni", "Ni", "In", "In", "In", "P", "P", "P", "P", "P", "P", "Ga", "Ga", "Ga", "In", "In", "In", "P", "P", "P", "Ga", "P", "Ga", "P", "Ga", "P", "P", "In", "P", "In", "P", "In", "Ga", "P", "Ga", "P", "Ga", "P", "P", "In", "P", "In", "P", "In", "Ga", "P", "Ga", "P", "Ga", "P", "P", "In", "P", "In", "P", "In", "Ga", "P", "Ga", "P", "Ga", "P", "P", "P", "P", "In", "In", "In", "Ga", "Ga", "Ga", "P", "P", "P", "P", "P", "Ni", "P", "In", "Ni", "Si", "Si", "Ni", "Si", "Si", "Ni", "Ni", "Ni", "Ni", "Ni", "Si", "Ni", "Si", "Si", "Si", "Ni", "Ni", "Ni", "Ni", "Ni", "Ni", "Si", "Si", "Si", "Si", "Ni", "Ni", "Ni", "Ni", "Ni", "Ni", "Ni", "Ni", "Ni", "Ni", "Si", "Si", "Si", "Si", "Ni", "Ni", "Ni", "Ni", "Ni", "Ni", "Si", "Si", "Si", "Si", "Ni", "Ni", "Ni", "Ni", "Ni", "Ni", "Ni", "Ni"], "cartesian_positions_angstrom": [[-5.365, 5.48, -15.626], [1.836, 6.014, -15.564], [0.034, 7.738, -15.5], [-3.892, 10.699, -15.521], [2.17, 3.366, -15.499], [-0.271, 4.678, -15.464], [0.652, 1.652, -15.48], [-4.175, 7.434, -15.432], [-2.208, 8.822, -15.422], [-3.31, 4.359, -15.375], [-1.985, 6.254, -15.342], [-1.462, 2.694, -15.259], [0.215, 6.013, -13.678], [-2.347, 10.553, -13.697], [2.237, 4.773, -13.678], [-4.025, 8.804, -13.635], [0.406, 3.352, -13.64], [-0.24, 0.823, -13.613], [-4.47, 3.482, -13.568], [-4.14, 5.999, -13.588], [-1.958, 4.595, -13.31], [-1.989, 7.311, -12.734], [-2.25, 2.116, -12.6], [-5.94, 7.535, -12.439], [-4.042, 10.524, -12.129], [-0.196, 4.67, -12.016], [-3.67, 4.636, -11.942], [1.981, 7.063, -10.099], [-1.982, 7.07, -10.09], [-5.963, 6.948, -9.977], [-4.031, 11.469, -9.902], [-0.008, 5.748, -9.887], [-3.918, 5.707, -9.833], [-1.988, 2.833, -8.037], [-2.0, 8.57, -8.042], [-6.005, 8.565, -8.02], [-4.011, 10.102, -7.986], [0.002, 4.388, -7.972], [-3.983, 4.362, -7.929], [-4.002, 5.714, -6.003], [-2.001, 7.021, -6.003], [4.002, 5.714, -6.003], [-6.003, 7.021, -6.003], [0.0, 5.714, -6.003], [2.001, 7.021, -6.003], [-4.002, 4.406, -4.002], [-2.001, 8.57, -4.002], [-4.002, 10.119, -4.002], [2.001, 2.857, -4.002], [0.0, 4.406, -4.002], [-2.001, 2.857, -4.002], [-4.002, 5.714, -2.001], [-2.001, 7.021, -2.001], [4.002, 5.714, -2.001], [-6.003, 7.021, -2.001], [0.0, 5.714, -2.001], [2.001, 7.021, -2.001], [-4.002, 4.406, 0.0], [-2.001, 8.57, 0.0], [-4.002, 10.119, 0.0], [2.001, 2.857, 0.0], [0.0, 4.406, 0.0], [-2.001, 2.857, 0.0], [-4.002, 5.714, 2.001], [-2.001, 7.021, 2.001], [4.002, 5.714, 2.001], [-6.003, 7.021, 2.001], [0.0, 5.714, 2.001], [2.001, 7.021, 2.001], [-4.002, 4.406, 4.002], [-2.001, 8.57, 4.002], [-4.002, 10.119, 4.002], [2.001, 2.857, 4.002], [0.0, 4.406, 4.002], [-2.001, 2.857, 4.002], [-4.002, 5.714, 6.003], [-2.001, 7.021, 6.003], [4.002, 5.714, 6.003], [-6.003, 7.021, 6.003], [0.0, 5.714, 6.003], [2.001, 7.021, 6.003], [-4.012, 4.343, 7.93], [0.009, 4.377, 7.936], [-4.011, 10.098, 7.961], [-2.02, 8.551, 8.022], [-6.01, 8.55, 8.042], [-1.988, 2.819, 8.13], [-4.114, 5.7, 9.828], [-4.042, 11.495, 9.851], [0.108, 5.711, 9.871], [-2.01, 6.873, 9.926], [-6.044, 7.085, 10.106], [2.022, 7.092, 10.263], [0.488, 4.329, 11.807], [-4.413, 4.54, 11.927], [-6.029, 8.211, 11.99], [-4.181, 10.488, 12.05], [-2.011, 7.611, 12.332], [2.312, 7.136, 12.591], [-7.433, 6.788, 13.09], [-3.385, 2.848, 13.189], [-6.254, 4.758, 13.206], [-4.803, 6.568, 13.207], [-1.008, 3.56, 13.256], [-0.07, 6.125, 13.301], [2.03, 4.675, 13.315], [-2.794, 5.211, 13.372], [-4.022, 8.742, 13.399], [-0.533, 1.88, 14.918], [1.564, 6.281, 14.947], [-4.158, 10.715, 15.015], [-5.683, 8.871, 15.008], [-1.546, 5.952, 15.106], [-2.452, 9.044, 15.081], [-0.254, 7.837, 15.142], [-4.568, 4.675, 15.127], [0.271, 4.291, 15.113], [-6.214, 6.593, 15.107], [-3.618, 7.01, 15.126], [-2.263, 3.678, 15.222], [-4.844, 6.41, 16.947], [-0.837, 3.617, 16.978], [-0.014, 0.612, 16.868], [-3.976, 3.422, 16.973], [-4.257, 8.745, 16.88], [-0.213, 5.946, 16.996], [2.072, 4.927, 16.872], [-1.942, 7.767, 16.976], [1.206, 2.552, 16.896], [-2.79, 5.398, 16.989], [-2.353, 10.398, 16.942], [1.748, 7.506, 16.9], [-6.261, 6.585, 18.751], [-2.243, 3.717, 18.821], [-5.609, 8.888, 18.758], [-1.597, 6.023, 18.833], [-2.522, 9.061, 18.793], [1.547, 6.203, 18.773], [-4.196, 10.688, 18.75], [-0.161, 7.807, 18.824], [-3.678, 7.092, 18.791], [0.333, 4.261, 18.823], [-4.573, 4.699, 18.821], [-0.525, 1.887, 18.76], [-4.892, 6.426, 20.588], [-0.847, 3.657, 20.712], [0.037, 0.586, 20.61], [-3.998, 3.41, 20.713], [-4.267, 8.799, 20.635], [-0.241, 5.929, 20.722], [2.064, 4.964, 20.666], [-1.938, 7.774, 20.637], [1.198, 2.571, 20.606], [-2.795, 5.374, 20.661], [-2.32, 10.374, 20.658], [1.716, 7.544, 20.622]]}, "structure_relaxed_in_r2scan": {"lattice_angstrom": [[4.002, 5.714, 0.0], [-8.004, 5.714, 0.0], [1.669, 1.635, 37.975]], "species": ["Ni", "Ni", "Ni", "Ni", "Ni", "Si", "Si", "Si", "Ni", "Si", "Ni", "Ni", "Ni", "Si", "Si", "Ni", "Ni", "Ni", "Ni", "Ni", "Ni", "In", "In", "In", "P", "P", "P", "P", "P", "P", "Ga", "Ga", "Ga", "In", "In", "In", "P", "P", "P", "Ga", "P", "Ga", "P", "Ga", "P", "P", "In", "P", "In", "P", "In", "Ga", "P", "Ga", "P", "Ga", "P", "P", "In", "P", "In", "P", "In", "Ga", "P", "Ga", "P", "Ga", "P", "P", "In", "P", "In", "P", "In", "Ga", "P", "Ga", "P", "Ga", "P", "P", "P", "P", "In", "In", "In", "Ga", "Ga", "Ga", "P", "P", "P", "P", "P", "Ni", "P", "In", "Ni", "Si", "Si", "Ni", "Si", "Si", "Ni", "Ni", "Ni", "Ni", "Ni", "Si", "Ni", "Si", "Si", "Si", "Ni", "Ni", "Ni", "Ni", "Ni", "Ni", "Si", "Si", "Si", "Si", "Ni", "Ni", "Ni", "Ni", "Ni", "Ni", "Ni", "Ni", "Ni", "Ni", "Si", "Si", "Si", "Si", "Ni", "Ni", "Ni", "Ni", "Ni", "Ni", "Si", "Si", "Si", "Si", "Ni", "Ni", "Ni", "Ni", "Ni", "Ni", "Ni", "Ni"], "cartesian_positions_angstrom": [[-5.376, 5.487, -15.629], [1.791, 5.949, -15.596], [0.044, 7.742, -15.53], [-3.876, 10.703, -15.52], [2.176, 3.335, -15.508], [-0.347, 4.654, -15.46], [0.642, 1.651, -15.473], [-4.172, 7.424, -15.417], [-2.21, 8.818, -15.444], [-3.293, 4.379, -15.38], [-1.982, 6.277, -15.343], [-1.473, 2.646, -15.26], [0.232, 5.99, -13.696], [-2.316, 10.538, -13.693], [2.249, 4.742, -13.694], [-4.001, 8.831, -13.656], [0.408, 3.347, -13.654], [-0.312, 0.829, -13.634], [-4.448, 3.484, -13.604], [-4.152, 5.993, -13.592], [-1.95, 4.599, -13.344], [-1.97, 7.308, -12.74], [-2.278, 2.124, -12.571], [-5.934, 7.548, -12.436], [-4.009, 10.56, -12.137], [-0.202, 4.661, -12.022], [-3.653, 4.624, -11.952], [1.97, 7.055, -10.082], [-1.999, 7.065, -10.09], [-5.971, 6.957, -9.969], [-4.032, 11.479, -9.885], [-0.026, 5.744, -9.882], [-3.928, 5.705, -9.833], [-1.998, 2.83, -8.034], [-2.005, 8.561, -8.046], [-6.009, 8.568, -8.016], [-4.012, 10.101, -7.977], [-0.008, 4.384, -7.967], [-3.992, 4.36, -7.929], [-4.002, 5.714, -6.003], [-2.001, 7.021, -6.003], [4.002, 5.714, -6.003], [-6.003, 7.021, -6.003], [0.0, 5.714, -6.003], [2.001, 7.021, -6.003], [-4.002, 4.406, -4.002], [-2.001, 8.57, -4.002], [-4.002, 10.119, -4.002], [2.001, 2.857, -4.002], [0.0, 4.406, -4.002], [-2.001, 2.857, -4.002], [-4.002, 5.714, -2.001], [-2.001, 7.021, -2.001], [4.002, 5.714, -2.001], [-6.003, 7.021, -2.001], [0.0, 5.714, -2.001], [2.001, 7.021, -2.001], [-4.002, 4.406, 0.0], [-2.001, 8.57, 0.0], [-4.002, 10.119, 0.0], [2.001, 2.857, 0.0], [0.0, 4.406, 0.0], [-2.001, 2.857, 0.0], [-4.002, 5.714, 2.001], [-2.001, 7.021, 2.001], [4.002, 5.714, 2.001], [-6.003, 7.021, 2.001], [0.0, 5.714, 2.001], [2.001, 7.021, 2.001], [-4.002, 4.406, 4.002], [-2.001, 8.57, 4.002], [-4.002, 10.119, 4.002], [2.001, 2.857, 4.002], [0.0, 4.406, 4.002], [-2.001, 2.857, 4.002], [-4.002, 5.714, 6.003], [-2.001, 7.021, 6.003], [4.002, 5.714, 6.003], [-6.003, 7.021, 6.003], [0.0, 5.714, 6.003], [2.001, 7.021, 6.003], [-4.009, 4.338, 7.928], [0.006, 4.386, 7.942], [-4.019, 10.089, 7.955], [-2.024, 8.549, 8.018], [-6.022, 8.545, 8.04], [-1.98, 2.81, 8.124], [-4.115, 5.693, 9.826], [-4.07, 11.475, 9.844], [0.09, 5.735, 9.874], [-2.025, 6.891, 9.936], [-6.071, 7.052, 10.096], [2.016, 7.098, 10.258], [0.457, 4.343, 11.788], [-4.401, 4.512, 11.922], [-6.026, 8.176, 11.985], [-4.193, 10.511, 12.071], [-2.031, 7.652, 12.343], [2.329, 7.132, 12.593], [-7.411, 6.751, 13.099], [-3.364, 2.849, 13.191], [-6.244, 4.71, 13.22], [-4.789, 6.542, 13.198], [-0.989, 3.557, 13.258], [-0.099, 6.138, 13.311], [1.996, 4.676, 13.293], [-2.803, 5.216, 13.394], [-4.074, 8.746, 13.42], [-0.498, 1.894, 14.918], [1.593, 6.283, 14.907], [-4.182, 10.752, 15.002], [-5.728, 8.91, 15.02], [-1.57, 6.021, 15.107], [-2.482, 9.05, 15.09], [-0.198, 7.841, 15.16], [-4.567, 4.626, 15.163], [0.252, 4.327, 15.12], [-6.182, 6.616, 15.12], [-3.637, 7.011, 15.136], [-2.223, 3.71, 15.22], [-4.834, 6.351, 16.961], [-0.832, 3.578, 16.987], [0.038, 0.606, 16.873], [-3.879, 3.412, 16.993], [-4.279, 8.69, 16.895], [-0.227, 5.919, 17.0], [2.108, 4.957, 16.878], [-1.896, 7.815, 16.995], [1.201, 2.565, 16.91], [-2.768, 5.419, 16.996], [-2.368, 10.378, 16.953], [1.752, 7.478, 16.889], [-6.228, 6.629, 18.777], [-2.214, 3.767, 18.851], [-5.628, 8.945, 18.764], [-1.606, 6.084, 18.834], [-2.596, 9.06, 18.802], [1.504, 6.192, 18.781], [-4.177, 10.709, 18.758], [-0.12, 7.809, 18.826], [-3.68, 7.062, 18.811], [0.334, 4.23, 18.818], [-4.606, 4.65, 18.814], [-0.556, 1.853, 18.762], [-4.868, 6.371, 20.612], [-0.813, 3.61, 20.718], [0.074, 0.583, 20.616], [-3.96, 3.424, 20.715], [-4.279, 8.771, 20.615], [-0.259, 5.875, 20.711], [2.093, 4.992, 20.674], [-1.91, 7.814, 20.639], [1.21, 2.575, 20.624], [-2.78, 5.404, 20.672], [-2.333, 10.366, 20.662], [1.692, 7.538, 20.625]]}}, {"contact_face": "(001)", "contact_strains_percent": [-0.3, -5.7], "area_angstrom2": 68.6, "formula": "Ga18In22Ni73P40Si32", "electron_barrier_eV": 0.91, "hole_barrier_eV": 0.82, "interface_energy_J_per_m2": 1.27, "k_mesh": [4, 4, 1], "largest_force_eV_per_angstrom": 0.079, "relaxation_settled": true, "thickest_mixed_layer_angstrom": 0.8, "contact_atoms": 105, "contact_atoms_over_3.6_angstrom_from_the_semiconductors": 72, "structure_from_the_learned_potential": {"lattice_angstrom": [[4.002, 5.714, 0.0], [-8.004, 5.714, 0.0], [-0.31, 1.734, 42.334]], "species": ["Si", "Si", "Si", "Si", "Ni", "Ni", "Ni", "Ni", "Ni", "Ni", "Ni", "Ni", "Si", "Si", "Si", "Si", "Ni", "Ni", "Ni", "Ni", "Ni", "Ni", "Ni", "Ni", "P", "P", "In", "In", "P", "P", "In", "Ga", "P", "P", "Ga", "P", "Ga", "In", "P", "In", "In", "P", "P", "Ga", "P", "Ga", "P", "Ga", "P", "P", "In", "P", "In", "P", "In", "Ga", "P", "Ga", "P", "Ga", "P", "P", "In", "P", "In", "P", "In", "Ga", "P", "Ga", "P", "Ga", "P", "P", "In", "P", "In", "P", "In", "Ga", "P", "Ga", "P", "Ga", "P", "P", "P", "In", "In", "P", "In", "Ga", "Ga", "P", "P", "Ga", "P", "In", "In", "P", "Ni", "In", "In", "P", "P", "Ni", "Ni", "Ni", "Ni", "Ni", "Ni", "Ni", "Ni", "Si", "Si", "Si", "Si", "Ni", "Ni", "Ni", "Ni", "Ni", "Ni", "Ni", "Ni", "Si", "Si", "Si", "Si", "Ni", "Ni", "Ni", "Ni", "Ni", "Ni", "Ni", "Ni", "Si", "Si", "Si", "Si", "Ni", "Ni", "Ni", "Ni", "Ni", "Ni", "Ni", "Ni", "Si", "Si", "Si", "Si", "Ni", "Ni", "Ni", "Ni", "Ni", "Ni", "Ni", "Ni", "Si", "Si", "Si", "Si", "Ni", "Ni", "Ni", "Ni", "Ni", "Ni", "Ni", "Ni", "Si", "Si", "Si", "Si", "Ni", "Ni", "Ni", "Ni", "Ni", "Ni", "Ni", "Ni"], "cartesian_positions_angstrom": [[-2.759, 4.029, -16.492], [-6.763, 6.896, -16.511], [-4.733, 9.739, -16.487], [-0.726, 6.889, -16.454], [-2.889, 8.328, -16.138], [-4.838, 5.593, -16.135], [1.222, 5.623, -16.083], [-0.892, 2.598, -16.066], [-3.098, 10.727, -15.351], [-1.263, 5.07, -15.253], [-5.258, 7.946, -15.188], [0.736, 8.028, -15.134], [0.823, 3.65, -14.974], [-1.221, 9.387, -14.91], [-3.478, 6.637, -14.636], [2.481, 6.798, -14.408], [2.769, 4.599, -14.168], [0.645, 1.41, -14.148], [-1.378, 7.263, -14.08], [-3.246, 4.491, -13.776], [-3.344, 8.891, -13.743], [0.613, 5.656, -13.658], [-0.943, 3.254, -13.567], [-5.448, 5.588, -13.56], [-1.46, 5.391, -12.92], [-3.542, 10.978, -12.806], [-5.559, 8.146, -12.479], [1.015, 7.968, -12.307], [0.217, 4.31, -11.899], [-4.427, 4.549, -11.87], [-2.11, 8.306, -11.732], [-3.915, 11.595, -10.331], [1.94, 6.994, -10.12], [-5.914, 7.19, -10.086], [-4.04, 5.712, -9.873], [-1.977, 6.855, -9.764], [0.045, 5.558, -9.843], [-2.025, 2.796, -8.058], [-3.988, 10.251, -8.164], [-5.926, 8.614, -7.999], [-2.064, 8.619, -7.946], [-4.019, 4.361, -7.951], [-0.001, 4.305, -7.89], [-4.002, 5.714, -6.003], [-2.001, 7.021, -6.003], [4.002, 5.714, -6.003], [-6.003, 7.021, -6.003], [0.0, 5.714, -6.003], [2.001, 7.021, -6.003], [-4.002, 4.406, -4.002], [-2.001, 8.57, -4.002], [-4.002, 10.119, -4.002], [2.001, 2.857, -4.002], [0.0, 4.406, -4.002], [-2.001, 2.857, -4.002], [-4.002, 5.714, -2.001], [-2.001, 7.021, -2.001], [4.002, 5.714, -2.001], [-6.003, 7.021, -2.001], [0.0, 5.714, -2.001], [2.001, 7.021, -2.001], [-4.002, 4.406, 0.0], [-2.001, 8.57, 0.0], [-4.002, 10.119, 0.0], [2.001, 2.857, 0.0], [0.0, 4.406, 0.0], [-2.001, 2.857, 0.0], [-4.002, 5.714, 2.001], [-2.001, 7.021, 2.001], [4.002, 5.714, 2.001], [-6.003, 7.021, 2.001], [0.0, 5.714, 2.001], [2.001, 7.021, 2.001], [-4.002, 4.406, 4.002], [-2.001, 8.57, 4.002], [-4.002, 10.119, 4.002], [2.001, 2.857, 4.002], [0.0, 4.406, 4.002], [-2.001, 2.857, 4.002], [-4.002, 5.714, 6.003], [-2.001, 7.021, 6.003], [4.002, 5.714, 6.003], [-6.003, 7.021, 6.003], [0.0, 5.714, 6.003], [2.001, 7.021, 6.003], [-4.032, 4.326, 7.876], [-4.007, 10.059, 7.964], [-1.944, 2.934, 7.961], [-6.055, 8.591, 7.973], [0.022, 4.52, 8.13], [-2.019, 8.47, 8.12], [-3.969, 5.523, 9.865], [-4.056, 11.44, 9.857], [-5.983, 6.863, 9.845], [2.08, 7.191, 10.007], [0.08, 5.888, 10.244], [-2.109, 6.957, 10.239], [-3.991, 3.692, 11.806], [1.674, 2.746, 11.716], [-4.594, 10.46, 11.935], [-1.32, 6.934, 12.38], [-1.367, 2.392, 12.39], [-3.453, 8.233, 12.496], [0.279, 5.46, 12.762], [-5.592, 5.515, 13.123], [2.313, 5.766, 13.594], [0.517, 3.431, 13.781], [-3.576, 6.029, 13.827], [-1.435, 9.076, 13.89], [0.502, 7.537, 13.927], [-3.488, 10.512, 14.003], [-1.538, 4.741, 13.963], [-5.614, 7.48, 14.176], [0.278, 1.219, 14.773], [-1.569, 6.89, 14.833], [-3.48, 3.948, 14.996], [-5.476, 9.622, 15.013], [-1.53, 2.528, 15.201], [-3.487, 8.242, 15.276], [0.501, 5.404, 15.291], [-5.46, 5.326, 15.381], [2.829, 5.875, 16.165], [0.798, 2.969, 16.208], [-3.142, 5.879, 16.258], [-1.19, 8.686, 16.291], [-1.072, 4.344, 16.48], [-3.087, 10.059, 16.536], [0.928, 7.235, 16.5], [-5.048, 7.206, 16.557], [-1.037, 6.467, 17.327], [-5.075, 9.349, 17.346], [-3.057, 3.641, 17.344], [-7.064, 6.476, 17.327], [0.959, 5.049, 17.774], [-3.06, 7.91, 17.812], [-1.065, 2.193, 17.747], [-5.049, 5.052, 17.826], [-3.041, 5.772, 18.62], [0.935, 2.907, 18.591], [-1.049, 8.617, 18.631], [2.955, 5.777, 18.582], [-1.154, 4.408, 18.88], [-5.175, 7.278, 18.912], [0.846, 7.268, 18.885], [-3.17, 10.132, 18.908], [-1.412, 6.742, 19.879], [-5.432, 9.612, 19.86], [-3.421, 3.896, 19.874], [-7.421, 6.743, 19.87], [0.476, 5.39, 20.143], [-3.533, 8.254, 20.161], [-1.525, 2.535, 20.132], [-5.532, 5.395, 20.172], [-3.533, 6.114, 20.989], [0.466, 3.255, 20.965], [-1.529, 8.967, 20.993], [2.47, 6.113, 20.969], [-1.534, 4.68, 21.42], [-5.532, 7.548, 21.438], [0.475, 7.544, 21.415], [-3.536, 10.389, 21.433], [-1.505, 6.811, 22.262], [2.463, 3.976, 22.232], [-3.527, 3.958, 22.254], [0.463, 1.109, 22.23], [0.559, 5.335, 22.541], [-3.4, 8.161, 22.526], [-1.422, 2.463, 22.514], [-5.43, 5.322, 22.55], [-3.139, 5.822, 23.496], [0.844, 2.991, 23.475], [-1.143, 8.688, 23.515], [2.832, 5.837, 23.489], [-1.052, 4.322, 23.827], [-5.012, 7.192, 23.811], [0.957, 7.21, 23.818], [-3.046, 10.02, 23.808], [-1.03, 6.465, 24.646], [-5.064, 9.337, 24.61], [-3.057, 3.629, 24.653], [-7.028, 6.461, 24.538], [0.935, 5.067, 25.066], [-3.042, 7.894, 25.06], [-1.035, 2.175, 25.014], [-5.075, 5.059, 25.087]]}, "structure_relaxed_in_r2scan": {"lattice_angstrom": [[4.002, 5.714, 0.0], [-8.004, 5.714, 0.0], [-0.281, 1.705, 42.337]], "species": ["Si", "Si", "Si", "Si", "Ni", "Ni", "Ni", "Ni", "Ni", "Ni", "Ni", "Ni", "Si", "Si", "Si", "Si", "Ni", "Ni", "Ni", "Ni", "Ni", "Ni", "Ni", "Ni", "P", "P", "In", "In", "P", "P", "In", "Ga", "P", "P", "Ga", "P", "Ga", "In", "P", "In", "In", "P", "P", "Ga", "P", "Ga", "P", "Ga", "P", "P", "In", "P", "In", "P", "In", "Ga", "P", "Ga", "P", "Ga", "P", "P", "In", "P", "In", "P", "In", "Ga", "P", "Ga", "P", "Ga", "P", "P", "In", "P", "In", "P", "In", "Ga", "P", "Ga", "P", "Ga", "P", "P", "P", "In", "In", "P", "In", "Ga", "Ga", "P", "P", "Ga", "P", "In", "In", "P", "Ni", "In", "In", "P", "P", "Ni", "Ni", "Ni", "Ni", "Ni", "Ni", "Ni", "Ni", "Si", "Si", "Si", "Si", "Ni", "Ni", "Ni", "Ni", "Ni", "Ni", "Ni", "Ni", "Si", "Si", "Si", "Si", "Ni", "Ni", "Ni", "Ni", "Ni", "Ni", "Ni", "Ni", "Si", "Si", "Si", "Si", "Ni", "Ni", "Ni", "Ni", "Ni", "Ni", "Ni", "Ni", "Si", "Si", "Si", "Si", "Ni", "Ni", "Ni", "Ni", "Ni", "Ni", "Ni", "Ni", "Si", "Si", "Si", "Si", "Ni", "Ni", "Ni", "Ni", "Ni", "Ni", "Ni", "Ni", "Si", "Si", "Si", "Si", "Ni", "Ni", "Ni", "Ni", "Ni", "Ni", "Ni", "Ni"], "cartesian_positions_angstrom": [[-2.702, 3.991, -16.514], [-6.71, 6.865, -16.54], [-4.677, 9.707, -16.528], [-0.689, 6.869, -16.463], [-2.869, 8.322, -16.128], [-4.824, 5.588, -16.128], [1.219, 5.619, -16.075], [-0.878, 2.604, -16.048], [-3.097, 10.73, -15.367], [-1.282, 5.09, -15.243], [-5.252, 7.954, -15.198], [0.736, 8.029, -15.126], [0.802, 3.674, -14.952], [-1.24, 9.408, -14.881], [-3.455, 6.638, -14.655], [2.487, 6.791, -14.428], [2.781, 4.593, -14.211], [0.65, 1.425, -14.18], [-1.383, 7.281, -14.091], [-3.271, 4.502, -13.791], [-3.356, 8.875, -13.74], [0.618, 5.667, -13.665], [-0.97, 3.258, -13.574], [-5.434, 5.648, -13.57], [-1.448, 5.388, -12.904], [-3.53, 10.966, -12.847], [-5.561, 8.164, -12.447], [1.007, 7.967, -12.318], [0.256, 4.279, -11.916], [-4.456, 4.557, -11.87], [-2.135, 8.305, -11.726], [-3.928, 11.582, -10.338], [1.921, 6.997, -10.12], [-5.927, 7.174, -10.072], [-4.054, 5.707, -9.866], [-1.983, 6.845, -9.762], [0.04, 5.544, -9.862], [-2.035, 2.795, -8.058], [-3.996, 10.248, -8.157], [-5.936, 8.612, -7.999], [-2.07, 8.614, -7.954], [-4.025, 4.36, -7.943], [-0.01, 4.307, -7.894], [-4.002, 5.714, -6.003], [-2.001, 7.021, -6.003], [4.002, 5.714, -6.003], [-6.003, 7.021, -6.003], [0.0, 5.714, -6.003], [2.001, 7.021, -6.003], [-4.002, 4.406, -4.002], [-2.001, 8.57, -4.002], [-4.002, 10.119, -4.002], [2.001, 2.857, -4.002], [0.0, 4.406, -4.002], [-2.001, 2.857, -4.002], [-4.002, 5.714, -2.001], [-2.001, 7.021, -2.001], [4.002, 5.714, -2.001], [-6.003, 7.021, -2.001], [0.0, 5.714, -2.001], [2.001, 7.021, -2.001], [-4.002, 4.406, 0.0], [-2.001, 8.57, 0.0], [-4.002, 10.119, 0.0], [2.001, 2.857, 0.0], [0.0, 4.406, 0.0], [-2.001, 2.857, 0.0], [-4.002, 5.714, 2.001], [-2.001, 7.021, 2.001], [4.002, 5.714, 2.001], [-6.003, 7.021, 2.001], [0.0, 5.714, 2.001], [2.001, 7.021, 2.001], [-4.002, 4.406, 4.002], [-2.001, 8.57, 4.002], [-4.002, 10.119, 4.002], [2.001, 2.857, 4.002], [0.0, 4.406, 4.002], [-2.001, 2.857, 4.002], [-4.002, 5.714, 6.003], [-2.001, 7.021, 6.003], [4.002, 5.714, 6.003], [-6.003, 7.021, 6.003], [0.0, 5.714, 6.003], [2.001, 7.021, 6.003], [-4.031, 4.337, 7.874], [-4.002, 10.064, 7.961], [-1.946, 2.945, 7.948], [-6.041, 8.58, 7.978], [0.035, 4.514, 8.11], [-2.013, 8.478, 8.112], [-3.944, 5.512, 9.892], [-4.049, 11.455, 9.852], [-5.968, 6.872, 9.852], [2.081, 7.208, 9.994], [0.103, 5.855, 10.223], [-2.072, 6.965, 10.224], [-4.052, 3.634, 11.796], [1.668, 2.762, 11.719], [-4.598, 10.477, 11.938], [-1.346, 6.937, 12.368], [-1.368, 2.376, 12.38], [-3.466, 8.238, 12.513], [0.253, 5.452, 12.764], [-5.586, 5.492, 13.135], [2.304, 5.782, 13.599], [0.513, 3.424, 13.787], [-3.569, 6.035, 13.85], [-1.452, 9.06, 13.92], [0.514, 7.535, 13.908], [-3.494, 10.518, 14.047], [-1.535, 4.719, 13.987], [-5.598, 7.474, 14.175], [0.297, 1.224, 14.784], [-1.562, 6.883, 14.811], [-3.494, 3.941, 14.971], [-5.49, 9.625, 14.991], [-1.525, 2.519, 15.219], [-3.494, 8.242, 15.287], [0.494, 5.407, 15.304], [-5.473, 5.336, 15.397], [2.866, 5.845, 16.156], [0.831, 2.952, 16.206], [-3.126, 5.852, 16.25], [-1.17, 8.668, 16.293], [-1.009, 4.295, 16.516], [-3.028, 10.015, 16.584], [0.999, 7.178, 16.542], [-4.996, 7.165, 16.593], [-1.0, 6.435, 17.286], [-5.037, 9.314, 17.324], [-3.016, 3.602, 17.312], [-7.017, 6.443, 17.308], [0.988, 5.021, 17.845], [-3.038, 7.885, 17.866], [-1.035, 2.168, 17.821], [-5.021, 5.023, 17.9], [-2.979, 5.726, 18.563], [1.001, 2.851, 18.535], [-0.993, 8.566, 18.581], [3.023, 5.726, 18.518], [-1.136, 4.392, 18.904], [-5.152, 7.26, 18.959], [0.858, 7.246, 18.915], [-3.152, 10.107, 18.954], [-1.472, 6.776, 19.862], [-5.489, 9.651, 19.841], [-3.478, 3.932, 19.854], [-7.478, 6.777, 19.854], [0.375, 5.454, 20.206], [-3.645, 8.325, 20.241], [-1.631, 2.604, 20.19], [-5.638, 5.461, 20.241], [-3.599, 6.16, 20.925], [0.395, 3.298, 20.907], [-1.601, 9.01, 20.927], [2.399, 6.163, 20.91], [-1.602, 4.725, 21.465], [-5.601, 7.59, 21.531], [0.405, 7.59, 21.468], [-3.604, 10.44, 21.528], [-1.601, 6.871, 22.213], [2.347, 4.051, 22.17], [-3.619, 4.02, 22.202], [0.349, 1.19, 22.182], [0.491, 5.378, 22.567], [-3.446, 8.194, 22.567], [-1.49, 2.513, 22.542], [-5.461, 5.342, 22.575], [-3.108, 5.794, 23.48], [0.857, 2.986, 23.452], [-1.107, 8.66, 23.497], [2.842, 5.817, 23.457], [-0.992, 4.275, 23.907], [-4.941, 7.129, 23.883], [1.026, 7.16, 23.893], [-2.96, 9.965, 23.887], [-0.989, 6.435, 24.606], [-5.024, 9.306, 24.532], [-3.018, 3.593, 24.622], [-6.999, 6.437, 24.456], [0.986, 5.031, 25.104], [-2.99, 7.848, 25.103], [-0.976, 2.133, 25.048], [-5.021, 5.025, 25.132]]}}], "notes_on_the_results": {"notes": ["the search could add or remove atoms at the chemical potentials given, as if from a reservoir, and the interface energy includes what that gained; had the two crystals been their only source, with pure elements left over or the alloy's proportions shifted, the same cells would give 1.53 J/m², or less if those elements reacted in turn"]}, "run_times": ["structure search with the learned potential PET-MAD, 2 runs (156 to 185 atoms): 1,063 to 1,129 s each on 16 vCPUs (AMD EPYC).", "r²SCAN relaxation in our DFT code, 2 runs (156 to 185 atoms): 219 to 267 s each on 16 vCPUs (AMD EPYC, Intel Xeon).", "r²SCAN single point in our DFT code (156 atoms): 1,779 s on 16 vCPUs (AMD EPYC).", "r²SCAN single point in our DFT code (185 atoms): 229 s on 60 vCPUs (Intel Xeon)."]}